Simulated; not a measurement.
{"formula": "C13H9NO2", "space_group": "P2_1", "property": "effective masses", "method": {"name": "r²SCAN+rVV10 without spin–orbit coupling or phonons, as the bare bands' conductivity masses, averaged over each edge's carriers at 300 K", "program": "The DFT code and BoltzTraP2 26.3.1"}, "notes": ["A carrier's mass is the harmonic mean over directions.", "The distance to the next band is the least at one k-point, among the states within 0.1 eV of the edge.", "Values are capped at 50 mₑ. A heavier mass is only rough, and the interpolation's noise can make it far too light.", "Coordinates of k are in the reciprocal axes of the conventional cell.", "The remaining notes are on the crystal's structure and ground state.", "In a crystal of molecules, the gap in r²SCAN+rVV10 was typically 35 to 45% narrower than by G₀W₀ in our tests."], "values": {"electron_mass_mₑ": 4.1, "electron_masses_by_direction_mₑ": {"at 11° from the normal to the bc plane": 2.6, "along b": 5.0, "at 11° from c": 6.4}, "electron_density_of_states_mass_mₑ": 6.6, "effective_density_of_conduction_states_at_300_K_per_cm3": 4.3e+20, "conduction_bottom_at": "near k = (0, 0.45, 0)", "distance_to_the_next_conduction_band_eV": 0.0, "hole_mass_mₑ": 4.4, "hole_masses_by_direction_mₑ": {"along b": 2.6, "along a": 3.4, "normal to the ab plane": "over 50"}, "hole_density_of_states_mass_mₑ": 7.2, "effective_density_of_valence_states_at_300_K_per_cm3": 4.8e+20, "valence_top_at": "zone-boundary point k = (0, 0.5, 0.5)", "distance_to_the_next_valence_band_eV": 0.0}, "structure": {"cell": {"a": 7.941, "b": 4.698, "c": 12.836, "beta": 103.03}, "sites": [["C", "2a", 0.0289, 0, 0.1858], ["C", "2a", 0.0109, 0.7187, 0.891], ["C", "2a", 0.0795, 0.5828, 0.3431], ["C", "2a", 0.0972, 0.3808, 0.4243], ["C", "2a", 0.105, 0.4082, 0.7668], ["C", "2a", 0.1737, 0.8304, 0.921], ["C", "2a", 0.1979, 0.8726, 0.2145], ["C", "2a", 0.2176, 0.6507, 0.2965], ["C", "2a", 0.2536, 0.241, 0.4575], ["C", "2a", 0.2711, 0.5157, 0.7961], ["C", "2a", 0.3084, 0.7266, 0.8752], ["C", "2a", 0.3736, 0.5038, 0.3308], ["C", "2a", 0.3918, 0.2996, 0.4099], ["H", "2a", 0.0123, 0.8329, 0.5414], ["H", "2a", 0.0916, 0.2992, 0.0737], ["H", "2a", 0.2038, 0.9934, 0.9819], ["H", "2a", 0.2684, 0.0839, 0.5207], ["H", "2a", 0.372, 0.4357, 0.7595], ["H", "2a", 0.4336, 0.2542, 0.1235], ["H", "2a", 0.4786, 0.5544, 0.2927], ["H", "2a", 0.4893, 1.0096, 0.9536], ["H", "2a", 0.5121, 0.1842, 0.4354], ["O", "2a", 0.0783, 0.2075, 0.6878], ["O", "2a", 0.3199, 0.9409, 0.1738], ["N", "2a", 0.4715, 0.8264, 0.911]], "relaxed_in": "r²SCAN+rVV10", "starting_structure": "a measured one from the Crystallography Open Database"}, "ground_state": {"method": "r²SCAN+rVV10", "program": "dft", "energy_above_hull_meV_per_atom": 192, "magnetic_order": "none"}, "notes_on_the_results": {"notes": ["The valence band comes within 0.02 eV of its top at a point near k = (0, 0.45, 0) too.", "Holes, whose edge lies at the zone-boundary point k = (0, 0.5, 0.5): 2.58 mₑ along b, 3.37 along a and over 1300 normal to the ab plane, with a harmonic mean of 4.37. Their band comes within 0.02 eV of that edge at a point near k = (0, 0.45, 0), where the gap counts as direct. Their density-of-states mass, with all bands and valleys, is 7.18 mₑ. Two bands meet at the edge, to within 5 meV.", "The remaining notes are on the crystal's structure and ground state.", "Its volume ends 6% smaller than in the measured structure from which it began. The calculation leaves out thermal and zero-point expansion."], "on_the_method": {"known_error": "We have no test on crystals of molecules or on bands as narrow as its electrons' and holes', whose masses depend strongly on the functional, and whose real carriers often hop as small polarons."}}, "run_times": {"this_property": ["r²SCAN+rVV10 single point with band energies, 6 runs (50 atoms, 24 k-points): from 11 s (bands at 2 k-points) to 67 s (bands at 320 k-points) on 16 vCPUs (AMD EPYC), summing to 4.0 min.", "BoltzTraP2, band interpolation and Boltzmann transport (50 atoms, 4 bands, 467 irreducible k-points): 4 s on 4 vCPUs (AMD EPYC).", "Together these used 63 vCPU-minutes."]}}